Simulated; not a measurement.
{"series": "The size of Be on a site of Co in metals", "what_changes": "the host", "about": "These values are gathered from the members' own records, and the series may have further members that aren't given here. A pair of members is compared in the methods that have both. The methods disagree on it if two put it in opposite orders, each by more than any stated margin, and it's otherwise too close to tell if one is within that margin. Signs are counted likewise. A percentage is null where the mean size is within the margin. Agreement between methods doesn't show that they're right.", "quantities": [{"quantity": "the relaxation volume, in Å³", "methods_and_checks": ["Plane-wave PAW DFT, from supercells' stresses, with each method on its own lattice. On about 4×4×4 k-points the main method (PBEsol, or RPBE in Fe, Co and Ni) missed 63 measured volumes of solutes and vacancies in elemental metals by just over 25% of their mean size on average, with every clear sign right, which narrowly fails a mark that was set beforehand. It was worst in iron and for both vacancies that were checked, whose contractions came out about twice the measured ones. No compound was checked. The series' departures from straight lines depend on the k-mesh, and are unsure."], "members": [{"member": "B20 CoSi", "PBEsol": 0.8, "r²SCAN": 0.9, "RPBE": 0.6}, {"member": "fluorite-type CoSi2", "PBEsol": -0.4, "r²SCAN": -0.4, "RPBE": -0.7}], "agreement": {"margin": 0.7, "all methods": {"on_each_member's_sign": {"agree": 0, "disagree": 0, "too_close_to_tell": 2}, "on_each_pair's_order": {"agree": 1, "disagree": 0}}, "r²SCAN against PBEsol": {"on_each_member's_sign": {"agree": 1, "disagree": 0, "too_close_to_tell": 1}, "on_each_pair's_order": {"agree": 1, "disagree": 0}, "mean_difference": 0.05, "mean_absolute_difference_as_percent_of_the_mean_size": null, "mean_absolute_difference_in_changes_between_members_as_percent_of_their_mean_size": 8.3}, "RPBE against PBEsol": {"on_each_member's_sign": {"agree": 0, "disagree": 0, "too_close_to_tell": 2}, "on_each_pair's_order": {"agree": 1, "disagree": 0}, "mean_difference": -0.25, "mean_absolute_difference_as_percent_of_the_mean_size": null, "mean_absolute_difference_in_changes_between_members_as_percent_of_their_mean_size": 8.3}}}]}